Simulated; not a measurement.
{"material": "amorphous Mg₀.₈Ta₀.₂O₁.₃ on Si", "family": "amorphous insulators on silicon, germanium and other cubic channels", "design": {"channel": "Si", "host": "Mg", "guest": "Ta", "share": 0.2, "nitrogen": 0}, "what": "one periodic stack of amorphous Mg₀.₈Ta₀.₂O₁.₃ and Si(001), with two interfaces", "formula": "Mg48Ta12O94Si88", "method": "A stack is periodic, with two abrupt interfaces on Si(001), and has no native oxide, interlayer, hydrogen or fixed charge. The insulator has just enough extra anions to take the electrons of the faces' cut bonds. The insulator was melted and quenched between the faces by the learned potential PET-MAD, with every mass set to 25 u, under restraints that keep the channel whole, its back bonds free of anions, the anions apart and the film unpolarised. Then r²SCAN relaxed it for up to about eight steps at one k-point, with the channel's inner planes held, and lined up the two sides by the potentials at their atoms. The insulator's edges are medians over 6 cells of the glass alone, which PET-MAD quenched and r²SCAN relaxed. They are from PBE0 with 1/ε∞ of exact exchange, in one snapshot of PET-MAD's zero-point and 300 K vibrations. The channel's edges are HSE06's at r²SCAN's lattice, with the valence edge raised as spin–orbit coupling raises r²SCAN's. The code is our DFT code, but for the channel's lattice and spin–orbit shift and the glass's ε∞, which are VASP's.", "check_against_measurements": {"summary": "This method failed its check, against internal photoemission from one group on 12 channels and photoemission from seven groups on silicon. Between channels, a change in the insulator's conduction edge over the channel's valence edge was 0.68 eV off (root mean square), where 0.5 was allowed and predicting no change gives 0.70. A change of insulator was 0.69 eV off for electrons, against 0.64, and 0.87 for holes, against 0.92. Without silica, both were about twice as far off as predicting no change. Against internal photoemission, the conduction edges of insulators other than silica lay 0.5 eV too low on silicon, on average, and 0.5 eV too high on germanium. Barriers for holes were 0.7 eV too high on average, and Al₂O₃'s and HfO₂'s on silicon 0.9 to 2.3 eV too high. Nine of the alloy channels weren't compared, SiGe among them. The channel's gap, which the barrier for electrons subtracts, is unchecked, as are the density, the permittivity and the bonds.", "properties": {}}, "caveats": ["The potential feels no long-range field, and it sets where the ions near the interface end up, and so the interface's dipole. Melting eight pairs again in r²SCAN moved their mean barriers by up to 0.7 eV, and the standard errors leave that out.", "A stack has a gap if r²SCAN gives it over 0.3 eV at its one k-point. The others are averaged in, and the mean is unsound if they are the majority.", "By our own rule, a cell is partly crystallised if its cations' strongest Bragg peak is over half a perfect crystal's. Glassy ones have 0.15 to 0.4 of it, and some lie between.", "The hybrid's gaps of these glasses can miss those of real films by about 2 eV either way. Silica's is 9.9 eV against a measured 8.9 (Afanas'ev and Stesmans, 2000)."], "against_photoemission": "This very pair wasn't compared. In the check's MgO on Si, the insulator's conduction edge over the channel's valence edge is 0.80 eV below one group's measured value, and the barrier for holes is 0.31 eV above what follows from that group's gap of the insulator. This design may miss by another amount.", "this_stack": {"electron_barrier_ev": 1.45, "hole_barrier_ev": 3.57, "r2scan_gap_at_one_k_point_ev": 0.647}, "mean_of_all_stacks": {"electron_barrier_ev": 1.52, "hole_barrier_ev": 3.501, "percent_with_a_gap": 100.0}, "partly_crystallised": false, "strongest_bragg_peak_of_the_cations": 0.21, "mean_atom_of_the_channel_faces": {"bonds_to_insulator_anions": 1.938, "bonds_to_insulator_cations": 0.0, "bonds_along_the_face": 0.125, "share_with_under_four_bonds": 0.0}, "largest_force_left_ev_angstrom": 0.11, "quench_ps": 14.1, "structure_from_learned_potential": {"lattice_angstrom": [[10.88, 0.0, 0.0], [0.0, 10.88, 0.0], [0.0, 0.0, 32.448]], "sites_fractional": [["Si", 0.0195, 0.028, 0.4256], ["Si", 0.1914, 0.2511, 0.4424], ["Si", 0.0044, 0.52, 0.4148], ["Si", 0.2249, 0.7143, 0.4224], ["Si", 0.5107, 0.011, 0.4132], ["Si", 0.714, 0.2225, 0.4231], ["Si", 0.5454, 0.5388, 0.4157], ["Si", 0.7092, 0.6994, 0.4136], ["Si", 0.127, 0.3677, 0.3814], ["Si", 0.3821, 0.1194, 0.3705], ["Si", 0.1207, 0.8727, 0.3832], ["Si", 0.3764, 0.6224, 0.3785], ["Si", 0.6261, 0.373, 0.3781], ["Si", 0.8737, 0.1278, 0.3812], ["Si", 0.6277, 0.8698, 0.3758], ["Si", 0.8692, 0.6247, 0.3718], ["Si", 0.9984, 0.2507, 0.3372], ["Si", 0.2436, 0.9947, 0.3365], ["Si", 0.0007, 0.7548, 0.3356], ["Si", 0.2499, 0.4944, 0.3372], ["Si", 0.5001, 0.2557, 0.3342], ["Si", 0.755, 0.9995, 0.3364], ["Si", 0.4962, 0.7504, 0.3351], ["Si", 0.748, 0.4931, 0.3336], ["Si", 0.125, 0.125, 0.2934], ["Si", 0.375, 0.375, 0.2934], ["Si", 0.125, 0.625, 0.2934], ["Si", 0.375, 0.875, 0.2934], ["Si", 0.625, 0.125, 0.2934], ["Si", 0.875, 0.375, 0.2934], ["Si", 0.625, 0.625, 0.2934], ["Si", 0.875, 0.875, 0.2934], ["Si", 0.0, 0.0, 0.2515], ["Si", 0.25, 0.25, 0.2515], ["Si", 0.0, 0.5, 0.2515], ["Si", 0.25, 0.75, 0.2515], ["Si", 0.5, 0.0, 0.2515], ["Si", 0.75, 0.25, 0.2515], ["Si", 0.5, 0.5, 0.2515], ["Si", 0.75, 0.75, 0.2515], ["Si", 0.125, 0.375, 0.2096], ["Si", 0.375, 0.125, 0.2096], ["Si", 0.125, 0.875, 0.2096], ["Si", 0.375, 0.625, 0.2096], ["Si", 0.625, 0.375, 0.2096], ["Si", 0.875, 0.125, 0.2096], ["Si", 0.625, 0.875, 0.2096], ["Si", 0.875, 0.625, 0.2096], ["Si", 0.0, 0.25, 0.1676], ["Si", 0.25, 0.0, 0.1676], ["Si", 0.0, 0.75, 0.1676], ["Si", 0.25, 0.5, 0.1676], ["Si", 0.5, 0.25, 0.1676], ["Si", 0.75, 0.0, 0.1676], ["Si", 0.5, 0.75, 0.1676], ["Si", 0.75, 0.5, 0.1676], ["Si", 0.125, 0.125, 0.1257], ["Si", 0.375, 0.375, 0.1257], ["Si", 0.125, 0.625, 0.1257], ["Si", 0.375, 0.875, 0.1257], ["Si", 0.625, 0.125, 0.1257], ["Si", 0.875, 0.375, 0.1257], ["Si", 0.625, 0.625, 0.1257], ["Si", 0.875, 0.875, 0.1257], ["Si", 0.0023, 0.9968, 0.0828], ["Si", 0.2483, 0.2531, 0.0828], ["Si", 0.9974, 0.4992, 0.0828], ["Si", 0.2508, 0.7555, 0.0824], ["Si", 0.5016, 0.9946, 0.0823], ["Si", 0.7554, 0.2496, 0.083], ["Si", 0.5002, 0.4968, 0.0849], ["Si", 0.7497, 0.7508, 0.0809], ["Si", 0.1224, 0.378, 0.0392], ["Si", 0.373, 0.1224, 0.0427], ["Si", 0.1289, 0.8819, 0.0373], ["Si", 0.3756, 0.6203, 0.0436], ["Si", 0.6254, 0.3745, 0.0425], ["Si", 0.8814, 0.1224, 0.0404], ["Si", 0.6232, 0.8721, 0.0358], ["Si", 0.8766, 0.6228, 0.0389], ["Si", 0.0193, 0.233, 0.9963], ["Si", 0.2371, 0.0329, 0.9939], ["Si", 0.0246, 0.7301, 0.9982], ["Si", 0.2333, 0.5248, 0.999], ["Si", 0.5183, 0.2268, 0.0033], ["Si", 0.7336, 0.0263, 0.9971], ["Si", 0.5111, 0.7145, 0.9976], ["Si", 0.7258, 0.5149, 0.9983], ["Mg", 0.8965, 0.565, 0.6724], ["Mg", 0.3273, 0.9097, 0.4876], ["Mg", 0.8625, 0.6076, 0.7663], ["O", 0.4369, 0.7625, 0.7871], ["Ta", 0.1513, 0.2899, 0.6164], ["Mg", 0.3667, 0.3969, 0.6749], ["O", 0.854, 0.9943, 0.5874], ["O", 0.8639, 0.7046, 0.7154], ["O", 0.4298, 0.9259, 0.4417], ["O", 0.5206, 0.344, 0.6488], ["O", 0.2117, 0.6786, 0.5683], ["Mg", 0.3833, 0.5868, 0.9143], ["Mg", 0.5444, 0.3761, 0.5912], ["O", 0.2258, 0.2511, 0.8958], ["Mg", 0.6828, 0.5889, 0.9101], ["Mg", 0.6716, 0.4485, 0.6516], ["O", 0.2345, 0.5853, 0.7556], ["O", 0.5831, 0.0195, 0.5844], ["O", 0.4767, 0.8298, 0.8759], ["O", 0.1508, 0.1586, 0.9811], ["Mg", 0.4038, 0.1262, 0.5636], ["O", 0.7901, 0.0036, 0.9517], ["O", 0.5301, 0.4996, 0.8999], ["Mg", 0.0827, 0.4873, 0.7733], ["O", 0.114, 0.1384, 0.836], ["Mg", 0.8125, 0.3718, 0.8302], ["O", 0.693, 0.6275, 0.6625], ["O", 0.5235, 0.7451, 0.5218], ["O", 0.3013, 0.9966, 0.951], ["O", 0.7703, 0.7233, 0.4588], ["O", 0.756, 0.7508, 0.8946], ["O", 0.725, 0.9634, 0.5076], ["Ta", 0.3529, 0.1938, 0.7635], ["Ta", 0.2205, 0.8533, 0.5839], ["O", 0.9255, 0.6162, 0.6122], ["Mg", 0.8736, 0.4664, 0.5731], ["Ta", 0.0492, 0.9421, 0.8483], ["Mg", 0.2896, 0.2956, 0.9487], ["O", 0.9232, 0.2729, 0.8715], ["Mg", 0.7905, 0.9088, 0.7904], ["O", 0.3457, 0.7892, 0.6282], ["O", 0.1077, 0.6205, 0.4333], ["O", 0.6498, 0.2722, 0.8166], ["Mg", 0.6351, 0.6343, 0.5581], ["O", 0.5051, 0.5045, 0.463], ["Mg", 0.861, 0.6, 0.4949], ["Mg", 0.9247, 0.329, 0.4866], ["Mg", 0.8643, 0.1459, 0.9163], ["O", 0.9479, 0.2695, 0.9543], ["Mg", 0.115, 0.6744, 0.5141], ["O", 0.9555, 0.003, 0.8914], ["O", 0.6268, 0.6235, 0.9826], ["O", 0.9453, 0.7468, 0.5205], ["Ta", 0.3293, 0.9365, 0.6662], ["Ta", 0.5907, 0.9036, 0.5369], ["O", 0.0158, 0.7766, 0.8589], ["O", 0.9608, 0.9745, 0.7979], ["Ta", 0.6164, 0.1429, 0.8528], ["O", 0.0992, 0.2996, 0.4781], ["Mg", 0.4317, 0.3606, 0.4941], ["Ta", 0.7193, 0.7767, 0.6959], ["Mg", 0.5959, 0.3542, 0.9256], ["Mg", 0.4099, 0.8842, 0.9259], ["O", 0.2326, 0.4558, 0.6151], ["Mg", 0.3432, 0.4737, 0.8208], ["O", 0.6949, 0.2411, 0.7275], ["Mg", 0.1079, 0.6012, 0.8557], ["Mg", 0.3463, 0.7853, 0.84], ["O", 0.9361, 0.1723, 0.7206], ["O", 0.7275, 0.3719, 0.5975], ["O", 0.2909, 0.6168, 0.8583], ["O", 0.1473, 0.1084, 0.4318], ["Mg", 0.0236, 0.1481, 0.7812], ["O", 0.6062, 0.8511, 0.6525], ["O", 0.1672, 0.9845, 0.6768], ["O", 0.7431, 0.4603, 0.7648], ["Mg", 0.8977, 0.4154, 0.9157], ["O", 0.2256, 0.9264, 0.852], ["Mg", 0.9965, 0.9837, 0.6389], ["O", 0.0402, 0.5099, 0.5346], ["Ta", 0.7117, 0.9679, 0.622], ["O", 0.1317, 0.6287, 0.9867], ["O", 0.7982, 0.5031, 0.8712], ["Ta", 0.85, 0.3395, 0.7339], ["Mg", 0.3388, 0.5531, 0.5789], ["Mg", 0.7032, 0.3243, 0.5305], ["O", 0.291, 0.4749, 0.9559], ["O", 0.7459, 0.7359, 0.8063], ["O", 0.4318, 0.7335, 0.9556], ["O", 0.7541, 0.2781, 0.4669], ["O", 0.5885, 0.7224, 0.7303], ["O", 0.9667, 0.4801, 0.7263], ["Mg", 0.5986, 0.6523, 0.7878], ["O", 0.3818, 0.2948, 0.8073], ["Mg", 0.4083, 0.6267, 0.4933], ["Mg", 0.501, 0.6803, 0.6452], ["O", 0.8365, 0.9069, 0.6644], ["Ta", 0.3822, 0.6491, 0.7403], ["Mg", 0.2799, 0.1003, 0.8654], ["O", 0.0629, 0.46, 0.893], ["Mg", 0.1104, 0.1555, 0.6951], ["O", 0.2296, 0.2726, 0.6682], ["O", 0.9527, 0.0003, 0.4695], ["O", 0.7477, 0.5168, 0.5311], ["Mg", 0.8659, 0.8649, 0.9228], ["Mg", 0.0868, 0.555, 0.5946], ["O", 0.7013, 0.804, 0.5762], ["Mg", 0.8568, 0.8569, 0.4838], ["O", 0.4405, 0.2908, 0.7252], ["O", 0.0608, 0.8572, 0.6031], ["O", 0.2716, 0.7339, 0.4708], ["O", 0.4653, 0.2795, 0.9598], ["O", 0.4421, 0.0545, 0.6799], ["O", 0.7504, 0.4532, 0.9525], ["O", 0.9213, 0.4808, 0.4537], ["O", 0.3256, 0.4878, 0.5221], ["O", 0.691, 0.9938, 0.8348], ["O", 0.8264, 0.3859, 0.6744], ["Mg", 0.6418, 0.834, 0.8602], ["Mg", 0.5065, 0.8985, 0.7491], ["O", 0.6889, 0.2081, 0.9], ["O", 0.2348, 0.2426, 0.5679], ["Mg", 0.8613, 0.0779, 0.5305], ["O", 0.33, 0.2637, 0.4571], ["O", 0.3667, 0.8203, 0.7109], ["O", 0.5106, 0.5624, 0.5951], ["O", 0.475, 0.5245, 0.7756], ["O", 0.4466, 0.9922, 0.5236], ["O", 0.1854, 0.1685, 0.7505], ["O", 0.4395, 0.0515, 0.7714], ["O", 0.9805, 0.5866, 0.8098], ["O", 0.0269, 0.1634, 0.636], ["O", 0.4575, 0.1131, 0.8665], ["O", 0.2042, 0.8999, 0.53], ["O", 0.6245, 0.1285, 0.9895], ["O", 0.5195, 0.2811, 0.5411], ["O", 0.6096, 0.1146, 0.4304], ["O", 0.3043, 0.0023, 0.6053], ["Mg", 0.8595, 0.2656, 0.6261], ["Mg", 0.1735, 0.3851, 0.5253], ["Mg", 0.5574, 0.2016, 0.6836], ["O", 0.9694, 0.7788, 0.9568], ["Ta", 0.0961, 0.3116, 0.8629], ["Mg", 0.5799, 0.3622, 0.7669], ["O", 0.0052, 0.3803, 0.6064], ["O", 0.7037, 0.9323, 0.7362], ["O", 0.1661, 0.4068, 0.82], ["O", 0.4107, 0.5732, 0.6882], ["Mg", 0.7816, 0.0783, 0.7095], ["O", 0.7122, 0.1181, 0.6522], ["Mg", 0.9012, 0.7741, 0.5805], ["O", 0.8691, 0.2514, 0.5381], ["O", 0.9342, 0.3097, 0.7863], ["Mg", 0.8599, 0.6644, 0.8509]]}, "structure_after_r2scan": {"lattice_angstrom": [[10.88, 0.0, 0.0], [0.0, 10.88, 0.0], [0.0, 0.0, 32.448]], "sites_fractional": [["Si", 0.0212, 0.0309, 0.4271], ["Si", 0.1916, 0.2535, 0.4436], ["Si", 0.0045, 0.5225, 0.4164], ["Si", 0.2231, 0.7176, 0.4232], ["Si", 0.5165, 0.012, 0.4155], ["Si", 0.7154, 0.2259, 0.424], ["Si", 0.5459, 0.5437, 0.4163], ["Si", 0.707, 0.7031, 0.4136], ["Si", 0.1273, 0.3695, 0.3818], ["Si", 0.3849, 0.115, 0.3712], ["Si", 0.119, 0.874, 0.3844], ["Si", 0.3754, 0.6254, 0.3795], ["Si", 0.6255, 0.3748, 0.3793], ["Si", 0.8755, 0.1307, 0.3828], ["Si", 0.6291, 0.8724, 0.3744], ["Si", 0.8691, 0.6263, 0.3724], ["Si", 0.9989, 0.2515, 0.3376], ["Si", 0.2426, 0.9944, 0.3371], ["Si", 0.001, 0.7548, 0.3359], ["Si", 0.2509, 0.4964, 0.3376], ["Si", 0.5002, 0.2563, 0.3351], ["Si", 0.7574, 0.0028, 0.3365], ["Si", 0.4958, 0.7509, 0.3351], ["Si", 0.7481, 0.4933, 0.334], ["Si", 0.125, 0.125, 0.2934], ["Si", 0.375, 0.375, 0.2934], ["Si", 0.125, 0.625, 0.2934], ["Si", 0.375, 0.875, 0.2934], ["Si", 0.625, 0.125, 0.2934], ["Si", 0.875, 0.375, 0.2934], ["Si", 0.625, 0.625, 0.2934], ["Si", 0.875, 0.875, 0.2934], ["Si", 0.0, 0.0, 0.2515], ["Si", 0.25, 0.25, 0.2515], ["Si", 0.0, 0.5, 0.2515], ["Si", 0.25, 0.75, 0.2515], ["Si", 0.5, 0.0, 0.2515], ["Si", 0.75, 0.25, 0.2515], ["Si", 0.5, 0.5, 0.2515], ["Si", 0.75, 0.75, 0.2515], ["Si", 0.125, 0.375, 0.2096], ["Si", 0.375, 0.125, 0.2096], ["Si", 0.125, 0.875, 0.2096], ["Si", 0.375, 0.625, 0.2096], ["Si", 0.625, 0.375, 0.2096], ["Si", 0.875, 0.125, 0.2096], ["Si", 0.625, 0.875, 0.2096], ["Si", 0.875, 0.625, 0.2096], ["Si", 0.0, 0.25, 0.1676], ["Si", 0.25, 0.0, 0.1676], ["Si", 0.0, 0.75, 0.1676], ["Si", 0.25, 0.5, 0.1676], ["Si", 0.5, 0.25, 0.1676], ["Si", 0.75, 0.0, 0.1676], ["Si", 0.5, 0.75, 0.1676], ["Si", 0.75, 0.5, 0.1676], ["Si", 0.125, 0.125, 0.1257], ["Si", 0.375, 0.375, 0.1257], ["Si", 0.125, 0.625, 0.1257], ["Si", 0.375, 0.875, 0.1257], ["Si", 0.625, 0.125, 0.1257], ["Si", 0.875, 0.375, 0.1257], ["Si", 0.625, 0.625, 0.1257], ["Si", 0.875, 0.875, 0.1257], ["Si", 0.002, 0.997, 0.0834], ["Si", 0.2477, 0.2535, 0.0836], ["Si", 0.998, 0.4993, 0.0834], ["Si", 0.2501, 0.7555, 0.0829], ["Si", 0.5018, 0.9951, 0.0828], ["Si", 0.7547, 0.2498, 0.0837], ["Si", 0.4997, 0.4974, 0.0853], ["Si", 0.7492, 0.7506, 0.0815], ["Si", 0.1227, 0.3776, 0.0399], ["Si", 0.3721, 0.1233, 0.0441], ["Si", 0.1275, 0.8812, 0.0383], ["Si", 0.3747, 0.6209, 0.0445], ["Si", 0.6245, 0.3745, 0.0435], ["Si", 0.8802, 0.1229, 0.0416], ["Si", 0.6228, 0.8727, 0.0365], ["Si", 0.8759, 0.6225, 0.0402], ["Si", 0.018, 0.2324, 0.9982], ["Si", 0.2361, 0.0321, 0.9966], ["Si", 0.0222, 0.7298, 0.9998], ["Si", 0.2331, 0.5256, 0.0002], ["Si", 0.5173, 0.2274, 0.0047], ["Si", 0.7332, 0.0272, 0.9987], ["Si", 0.5108, 0.7156, 0.9993], ["Si", 0.7256, 0.5154, 0.0003], ["Mg", 0.8942, 0.5712, 0.6724], ["Mg", 0.3234, 0.9225, 0.4871], ["Mg", 0.8627, 0.6125, 0.7666], ["O", 0.4363, 0.7686, 0.7876], ["Ta", 0.1483, 0.2979, 0.6173], ["Mg", 0.3645, 0.405, 0.674], ["O", 0.8567, 0.9981, 0.5882], ["O", 0.8616, 0.7097, 0.7161], ["O", 0.4478, 0.9244, 0.4468], ["O", 0.518, 0.3499, 0.6484], ["O", 0.212, 0.6877, 0.5685], ["Mg", 0.3831, 0.5889, 0.9147], ["Mg", 0.5447, 0.3848, 0.5912], ["O", 0.2228, 0.2541, 0.8971], ["Mg", 0.6834, 0.5934, 0.9113], ["Mg", 0.6685, 0.4562, 0.6518], ["O", 0.2376, 0.5867, 0.7591], ["O", 0.5825, 0.0265, 0.5848], ["O", 0.4761, 0.8349, 0.877], ["O", 0.1461, 0.1538, 0.9839], ["Mg", 0.4002, 0.1387, 0.5633], ["O", 0.7906, 0.0057, 0.9534], ["O", 0.5318, 0.5031, 0.9025], ["Mg", 0.0807, 0.4915, 0.7743], ["O", 0.1106, 0.1432, 0.8367], ["Mg", 0.8105, 0.3777, 0.8315], ["O", 0.6907, 0.6343, 0.6632], ["O", 0.5187, 0.7527, 0.5243], ["O", 0.3017, 0.9954, 0.9541], ["O", 0.7633, 0.7294, 0.4595], ["O", 0.7543, 0.756, 0.8958], ["O", 0.724, 0.9701, 0.5087], ["Ta", 0.3522, 0.1997, 0.7622], ["Ta", 0.2212, 0.862, 0.5839], ["O", 0.9259, 0.6262, 0.6129], ["Mg", 0.8754, 0.4735, 0.5734], ["Ta", 0.048, 0.9469, 0.849], ["Mg", 0.2908, 0.2989, 0.9492], ["O", 0.9217, 0.2782, 0.8733], ["Mg", 0.7876, 0.9158, 0.7909], ["O", 0.3455, 0.798, 0.629], ["O", 0.1082, 0.6218, 0.4358], ["O", 0.6469, 0.2812, 0.8178], ["Mg", 0.6341, 0.6439, 0.5592], ["O", 0.5087, 0.5136, 0.4643], ["Mg", 0.8529, 0.6064, 0.4944], ["Mg", 0.9236, 0.33, 0.4867], ["Mg", 0.8629, 0.1484, 0.9173], ["O", 0.9471, 0.2704, 0.9562], ["Mg", 0.1121, 0.6744, 0.5143], ["O", 0.9563, 0.0065, 0.8927], ["O", 0.6274, 0.625, 0.9857], ["O", 0.9432, 0.7503, 0.5204], ["Ta", 0.3253, 0.9448, 0.6671], ["Ta", 0.5858, 0.913, 0.5367], ["O", 0.0149, 0.7812, 0.8602], ["O", 0.9578, 0.9789, 0.799], ["Ta", 0.6129, 0.1493, 0.8529], ["O", 0.0972, 0.3016, 0.4789], ["Mg", 0.4339, 0.3702, 0.4943], ["Ta", 0.7182, 0.784, 0.6963], ["Mg", 0.5963, 0.3561, 0.9268], ["Mg", 0.4117, 0.8874, 0.9278], ["O", 0.2342, 0.4631, 0.6162], ["Mg", 0.3357, 0.4832, 0.8175], ["O", 0.6925, 0.2472, 0.7284], ["Mg", 0.107, 0.6057, 0.8569], ["Mg", 0.346, 0.7911, 0.8407], ["O", 0.9335, 0.1785, 0.7215], ["O", 0.7273, 0.3798, 0.5983], ["O", 0.2908, 0.6213, 0.8588], ["O", 0.1513, 0.1079, 0.4351], ["Mg", 0.0215, 0.1532, 0.7818], ["O", 0.6043, 0.8595, 0.6535], ["O", 0.1635, 0.9898, 0.6788], ["O", 0.7415, 0.4675, 0.7659], ["Mg", 0.8984, 0.4195, 0.9172], ["O", 0.2241, 0.932, 0.8529], ["Mg", 0.9945, 0.9897, 0.6388], ["O", 0.044, 0.5125, 0.5373], ["Ta", 0.7111, 0.9728, 0.6216], ["O", 0.1308, 0.6294, 0.989], ["O", 0.7995, 0.5087, 0.8729], ["Ta", 0.8472, 0.345, 0.7347], ["Mg", 0.3386, 0.561, 0.5788], ["Mg", 0.7038, 0.3302, 0.5307], ["O", 0.2906, 0.4779, 0.9568], ["O", 0.7432, 0.7431, 0.8077], ["O", 0.434, 0.7348, 0.9567], ["O", 0.7529, 0.2823, 0.4683], ["O", 0.5851, 0.7306, 0.7303], ["O", 0.9658, 0.4844, 0.7274], ["Mg", 0.5995, 0.6591, 0.7869], ["O", 0.376, 0.3012, 0.8061], ["Mg", 0.4082, 0.6372, 0.4931], ["Mg", 0.4991, 0.6886, 0.6456], ["O", 0.8346, 0.9129, 0.665], ["Ta", 0.3815, 0.656, 0.7407], ["Mg", 0.2786, 0.107, 0.8641], ["O", 0.0634, 0.4644, 0.8946], ["Mg", 0.1074, 0.1617, 0.6957], ["O", 0.2258, 0.2803, 0.6691], ["O", 0.9532, 0.0059, 0.4713], ["O", 0.746, 0.5245, 0.5325], ["Mg", 0.8668, 0.8679, 0.9238], ["Mg", 0.0879, 0.5635, 0.5961], ["O", 0.6985, 0.8145, 0.5771], ["Mg", 0.8538, 0.8628, 0.4838], ["O", 0.4405, 0.3004, 0.7251], ["O", 0.0629, 0.8633, 0.604], ["O", 0.2692, 0.7432, 0.4715], ["O", 0.4651, 0.2804, 0.9612], ["O", 0.4365, 0.0617, 0.6847], ["O", 0.7518, 0.4561, 0.9543], ["O", 0.9219, 0.4854, 0.4558], ["O", 0.3261, 0.4964, 0.5222], ["O", 0.6891, 0.0001, 0.8359], ["O", 0.8215, 0.3934, 0.6757], ["Mg", 0.6411, 0.8386, 0.8605], ["Mg", 0.5015, 0.9075, 0.7491], ["O", 0.6875, 0.2101, 0.9005], ["O", 0.2322, 0.2512, 0.5686], ["Mg", 0.8644, 0.0829, 0.531], ["O", 0.3281, 0.2691, 0.4607], ["O", 0.36, 0.8258, 0.7121], ["O", 0.5103, 0.5698, 0.5962], ["O", 0.4762, 0.5316, 0.7755], ["O", 0.4415, 0.0033, 0.5251], ["O", 0.1832, 0.1754, 0.751], ["O", 0.44, 0.0601, 0.7744], ["O", 0.9786, 0.5916, 0.8107], ["O", 0.0249, 0.1699, 0.6366], ["O", 0.4551, 0.1234, 0.8686], ["O", 0.2044, 0.9143, 0.531], ["O", 0.6238, 0.129, 0.9915], ["O", 0.5185, 0.2897, 0.5417], ["O", 0.6132, 0.1164, 0.4328], ["O", 0.302, 0.0118, 0.6076], ["Mg", 0.8561, 0.2739, 0.627], ["Mg", 0.1758, 0.3899, 0.5248], ["Mg", 0.5551, 0.2082, 0.6835], ["O", 0.9653, 0.7752, 0.9581], ["Ta", 0.0939, 0.3162, 0.8641], ["Mg", 0.5787, 0.3689, 0.7672], ["O", 0.0028, 0.3912, 0.6104], ["O", 0.702, 0.9381, 0.7369], ["O", 0.1626, 0.4115, 0.821], ["O", 0.4092, 0.5803, 0.6887], ["Mg", 0.7788, 0.0843, 0.7094], ["O", 0.7098, 0.1241, 0.6522], ["Mg", 0.9025, 0.7823, 0.5801], ["O", 0.87, 0.2574, 0.5395], ["O", 0.9295, 0.3134, 0.7877], ["Mg", 0.8585, 0.6702, 0.8518]]}, "definitions": "The barrier for holes is the channel's valence edge less the insulator's, and that for electrons is the insulator's conduction edge less the channel's. By our own rule, the glass's valence edge passes over one filled level for every 20 anions, which in oxides usually puts it 0.2 to 0.7 eV under the highest, and with nitrogen can put it further. Its conduction edge passes over up to as many empty levels that are spread over fewer than ten atoms.", "run_times": ["r²SCAN and HSE06 on the channel's crystal in our DFT code (8 atoms): 26 s on 16 vCPUs (Intel Xeon).", "melt, quench and vibrations of the glass with PET-MAD, 6 runs (115 atoms): 1,229 to 3,295 s each on 4 vCPUs (AMD EPYC, Intel Xeon).", "r²SCAN relaxation of the glass in our DFT code, 6 runs (115 atoms): 214 to 335 s each on 16 vCPUs (AMD EPYC, Intel Xeon).", "levels of the glass in our DFT code, once with HSE06 and twice with dielectric-dependent PBE0, 6 runs (115 atoms): 270 to 458 s each on 16 vCPUs (AMD EPYC, Intel Xeon).", "melt and quench of the insulator on the channel with PET-MAD, 10 runs (242 atoms): 735 to 1,507 s each on 16 vCPUs (AMD EPYC, Intel Xeon).", "r²SCAN relaxation of the stack in our DFT code, 10 runs (242 atoms): 134 to 417 s each on 16 vCPUs (AMD EPYC, Intel Xeon)."]}